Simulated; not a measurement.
{"formula": "Li2PdO2", "space_group": "Immm", "property": "point defect", "of": {"defect": "N on O's site"}, "method": {"name": "r²SCAN supercell at one k-point, searched from several starting structures in PBEsol, corrected for its size, and set against HSE06's band edges", "program": "VASP 6.6.1, with our DFT code for the band edges and the permittivity, and pydefect 0.10.1 for the correction", "known_error": "Twenty-four acceptors' levels were 0.26 eV from measured ones on average, and mostly too deep; formation energies were 0.5 eV off for Schottky and Frenkel pairs, nearly all in halides, and a like calculation of neutral oxygen vacancies was 0.8 eV off."}, "notes": ["Charges from +1 to −1 were calculated, in a supercell of 80 atoms whose images lie 9.6 Å apart. There, at one mean-value k-point, away from Γ, VASP relaxed eight defect structures with PBEsol, and then, with r²SCAN, the best at each charge that the defect held. A relaxation stops, often at its first step in the second functional, once it is predicted to gain under 4 meV more in the first or 8 meV in the second, and that gain is counted. One that runs out of steps may have up to 50 meV left. The size correction (after Kumagai and Oba) uses a static permittivity of 5.7 to 14.4 by axis.", "N₂ and O₂ are taken as no richer than at 1000 K and 1 bar, and all else is at 0 K.", "The remaining notes are on the crystal's structure and ground state.", "In our tests on compounds of Rh, Ir, Pd, Pt or Au with oxygen or a halogen, the gap in r²SCAN was typically 30 to 50% narrower than HSE06's, which may itself be too wide."], "caution": "Some of these results are doubtful; see the notes after them.", "structure": {"cell": {"a": 2.991, "b": 3.743, "c": 9.203}, "sites": [["Li", "4i", 0, 0, 0.2992], ["Pd", "2a", 0, 0, 0], ["O", "4j", 0.5, 0, 0.1509]], "relaxed_in": "r²SCAN", "starting_structure": "a measured one from the Crystallography Open Database"}, "values": {"host_band_gap_eV": 3.2, "stable_charges": [1, 0, -1], "transition_levels": [{"charges": "+1/0", "above_valence_band_eV": 0.66, "below_conduction_band_eV": 2.54}, {"charges": "0/-1", "above_valence_band_eV": 2.16, "below_conduction_band_eV": 1.04}], "formation_energy_with_fermi_level_at_valence_band_top_eV": {"+1": 2.31, "0": 2.97, "-1": 5.13}, "formation_energy_with_fermi_level_in_mid_gap_eV": 2.97, "growth_for_these_energies": {"favours_the_defect": "most", "chemical_potentials_from_elements_at_0_K_eV": {"N": -1.03, "O": -1.54}, "in_equilibrium_with": ["N₂ gas at 1000 K and 1 bar", "elemental Pd", "solid Li₂O from the Materials Project"]}, "unpaired_electrons": {"+1": 0, "0": 1, "-1": 0}, "capture_of_a_carrier": {"charge_before": -1, "captures": "hole", "zero_phonon_line_eV": 2.16, "relaxation_energy_eV": 0.48, "mean_phonon_energy_meV": 71, "huang_rhys_factor": 6.8, "classical_barrier_to_nonradiative_capture_eV": 1.46, "emission_peak_if_radiative_eV": 1.68, "emission_width_at_300_K_eV": 0.46}}, "ground_state": {"method": "r²SCAN", "program": "our DFT code", "energy_above_hull_meV_per_atom": 0, "magnetic_order": "none"}, "notes_on_the_results": {"notes": ["Aligned by the mean electrostatic potential, HSE06's valence-band top lies 0.96 eV below r²SCAN's, and its conduction-band bottom 0.66 eV above r²SCAN's, whose gap is 1.57 eV with the supercell's settings. Unless it is said below, a deep level stays put while those edges move, so its depth changes by that edge's shift.", "At a charge of −1, it has 2 Pd at 1.98 Å and 4 Li at 1.98 to 2.01 Å, where O had 4 Li at 1.93 to 2.02 Å and 2 Pd at 2.04 Å. At a charge of 0, with one unpaired electron and 85% of the atoms' spin on one N and two Pd, it has 2 Pd at 1.93 Å and 4 Li at 2.03 to 2.13 Å, where O had 4 Li at 1.93 to 2.02 Å and 2 Pd at 2.04 Å. At a charge of +1, it has 2 Pd at 1.90 Å and 4 Li at 2.07 to 2.18 Å, where O had 4 Li at 1.93 to 2.02 Å and 2 Pd at 2.04 Å.", "At a charge of −1 the defect can capture a hole from the valence-band top, which frees 2.16 eV. The atoms then move, by 1.0 amu^½ Å in mass-weighted distance, and give 0.48 eV to phonons, so the emission peaks at 1.68 eV. Of that relaxation, 0.22 eV is the correction for the cell's size, mostly for the ions' polarisation beyond it. The motion and its forces are only those within the cell. By the forces that set off that motion, the phonons' mean energy is 71 meV, and so the Huang–Rhys factor is 6.8. That makes the band 0.44 eV wide at half its height in the cold, and 0.46 eV at 300 K. The two states' parabolas cross 1.5 eV up, which is the classical barrier to capture without light. Any error in HSE06's gap passes into these energies. Stiff modes rule the phonons' mean energy, so the Huang–Rhys factor is a lower bound. The hole is taken from its band's edge, though by this method it first traps itself in this crystal, by perhaps 0.23 eV, which would lower the zero-phonon line by as much. In our tests in GaN, this method's emission peaks were 0.15 to 0.9 eV too low.", "The level (+1/0) lies inside r²SCAN's own valence band, and would leave the gap if it moved with that edge to HSE06's. Only the nearest neighbours are listed, so longer bonds may be left out. In such a compound of Pd, HSE06's gap may be too wide as well as too narrow, and the levels' depths err with it. The edges' error also passes into the formation energies of charged states, and of those with a shallow or localised carrier."]}, "run_times": {"this_property": ["Our DFT code, r²SCAN single point (5 atoms, 200 k-points): 5 s on 4 vCPUs (AMD EPYC).", "Our DFT code, HSE06 single point with band energies (5 atoms, 243 k-points, bands at 6 k-points): 20 s on 16 vCPUs (AMD EPYC).", "Our DFT code, r²SCAN single point with band energies (5 atoms, 384 k-points, bands at 4 k-points): 7 s on 4 vCPUs (AMD EPYC).", "Our DFT code, r²SCAN DFPT Γ-point phonons, permittivity and Born charges with their ground state (5 atoms, 320 k-points, further k-points of its own for the field's response): 16 s on 16 vCPUs (AMD EPYC).", "pydefect, finite-size charge corrections, 16 runs: 2 to 6 s each on 4 vCPUs (AMD EPYC), summing to 48 s.", "Its runs, timed or not, include those on the perfect crystal, and any on an element, but not those behind its hull of competing phases."]}}